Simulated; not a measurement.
{"formula": "Ag6ZnIn2", "space_group": "P4_2/mnm", "property": "plasma frequency and Fermi velocity", "method": {"name": "r²SCAN", "program": "The DFT code and BoltzTraP2 26.3.1", "known_error": "In our tests on 28 metals, its plasma frequencies missed the measured ones by 13% in the median and were mostly too high, most of all in the magnets Fe and FeSn, at 1.7 and 2.6 times the measured."}, "notes": ["BoltzTraP2 interpolated the bands from 7843 irreducible k-points. The sums over the Fermi surface are at 300 K, without spin–orbit coupling. The plasma frequency is Drude's, unscreened. All electrons are taken to have one mean free path λ, which isn't calculated. Correlations that make electrons heavier are left out."], "values": {"plasma_frequency_eV": 7.58, "rms_fermi_velocity_1e5_m_per_s": 12.1, "resistivity_times_mean_free_path_1e-16_ohm_m2": 10.7, "lowest_plasma_frequency_eV": 7.55, "highest_plasma_frequency_eV": 7.59, "resistivity_times_mean_free_path_along_best_axis_1e-16_ohm_m2": 10.7, "resistivity_times_mean_free_path_along_worst_axis_1e-16_ohm_m2": 10.7}, "structure": {"cell": {"a": 8.815, "c": 4.158}, "sites": [["Ag", "4f", 0.3437, 0.3437, 0], ["Ag", "8i", 0.0026, 0.3322, 0], ["Zn", "2a", 0, 0, 0], ["In", "4g", 0.3269, 0.6731, 0]], "relaxed_in": "r²SCAN", "starting_structure": "a calculated one from the Alexandria database"}, "ground_state": {"method": "r²SCAN", "program": "dft", "energy_above_hull_meV_per_atom": 27, "magnetic_order": "none"}, "notes_on_the_results": {"notes": ["The plasma frequency is 7.59 eV in the ab plane and 7.55 along c, with a root mean square of 7.58. On their own k-mesh, these sums have 0.27 states per eV and atom at the Fermi level."]}, "run_times": {"this_property": ["r²SCAN single point with band energies, 31 runs (18 atoms, 160 k-points): from 13 s (bands at 36 k-points) to 83 s (bands at 560 k-points) on 16 vCPUs, summing to 24 min.", "BoltzTraP2, band interpolation and Boltzmann transport, 6 runs (18 atoms, 9 bands): from 14 s (80 irreducible k-points) to 92 s (2,904 irreducible k-points) on 4 vCPUs (AMD EPYC), summing to 3.1 min.", "BoltzTraP2, band interpolation and Boltzmann transport (18 atoms, 9 bands, 7,843 irreducible k-points): 4.9 min on 32 vCPUs (Intel Xeon).", "Together these used 9.1 vCPU-hours."]}}